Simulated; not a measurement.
{"formula": "Ca3TeSe2", "space_group": "P-3m1", "property": "phonon spectrum", "method": {"name": "harmonic phonons by finite displacements in r²SCAN+rVV10", "program": "The DFT code for the forces and phonopy 4.13 for the interpolation, with our own scripts for the force constants and sums", "known_error": "In our tests of r²SCAN on insulators without moments, the highest optical frequency at Γ, without any longitudinal shift, was typically 1.3% from the measured one (91 crystals) and the entropy at 298 K 1.2% (62), with nine in ten within about 6 and 4%, but one soft polar mode was 30% too low."}, "notes": ["The force constants are from frozen waves at 4 distinct wavevectors, on a superlattice that is at least 8 Å across.", "The LO–TO splitting is from Born charges and ε∞ found by perturbation theory with r²SCAN.", "The optical frequencies at Γ are without the shift of the longitudinal modes.", "On a superlattice under 10 Å across the displacements may be off by 5% or more, since it has few of the long waves on which they rest.", "The sums over the modes are given whether or not the crystal survives to each temperature, and leave out anharmonicity and thermal expansion.", "An instability between the calculated wavevectors could be missed, as could a weak one to a uniform strain.", "The Debye temperature is that of a Debye spectrum with the same mean frequency, and can lie far from the usual one, which rests on the sound waves.", "The dispersion's lines are in the reciprocal axes of the conventional cell, and run from Γ up to the wave that doubles the primitive cell. A point with * is interpolated, which is least sure for the lowest branches, and can make a real mode imaginary. At ζ = 0 the longitudinal modes have their shift for that direction. On a superlattice under 10 Å across, a low mode with * can be off by half or more, as one was in our test of HfVGe.", "The values leave out spin–orbit coupling.", "The remaining notes are on the crystal's structure and ground state.", "The gap in r²SCAN+rVV10 is typically 20 to 30% too narrow, by our tests.", "With spin–orbit coupling a gap in r²SCAN+rVV10 is usually too narrow, so it needn't be nearer the real one than the gap without."], "structure": {"cell": {"a": 4.276, "c": 10.509}, "sites": [["Ca", "1a", 0, 0, 0], ["Ca", "2d", "1/3", "2/3", 0.3185], ["Te", "1b", 0, 0, 0.5], ["Se", "2d", "1/3", "2/3", 0.8405]], "relaxed_in": "r²SCAN+rVV10", "starting_structure": "a calculated one from the Open Quantum Materials Database"}, "values": {"has_imaginary_modes": false, "highest_frequency_cm-1": 254, "optical_frequencies_at_gamma_cm-1": [85, 85, 96, 96, 118, 132, 161, 161, 165, 165, 176, 176, 178, 249, 251], "highest_longitudinal_frequency_at_gamma_cm-1": 254, "frequencies_at_zone_boundary_cm-1": {"A": [46, 46, 52, 52, 66, 74, 112, 112, 147, 153, 153, 173, 173, 173, 173, 248, 251, 253], "M": [72, 73, 97, 100, 108, 116, 122, 131, 140, 159, 165, 165, 173, 182, 182, 192, 223, 231], "L": [73, 85, 94, 98, 104, 114, 118, 132, 150, 152, 153, 176, 176, 184, 184, 192, 200, 248]}, "dispersion_cm-1": {"(ζ, 0, 0)": {"ζ = 0": [0, 0, 0, 85, 85, 96, 96, 118, 132, 161, 161, 165, 165, 176, 178, 249, 251, 251], "ζ = 1/8*": [34, 35, 52, 81, 82, 96, 103, 125, 134, 151, 159, 173, 175, 176, 181, 238, 241, 250], "ζ = 1/4*": [61, 67, 81, 81, 91, 102, 112, 134, 137, 145, 168, 172, 175, 179, 193, 214, 222, 243], "ζ = 3/8*": [70, 76, 92, 93, 100, 112, 122, 134, 141, 151, 162, 171, 181, 181, 184, 194, 220, 236], "ζ = 1/2": [72, 73, 97, 100, 108, 116, 122, 131, 140, 159, 165, 165, 173, 182, 182, 192, 223, 231]}, "(ζ, ζ, 0)": {"ζ = 0": [0, 0, 0, 85, 85, 96, 96, 118, 132, 161, 161, 165, 165, 176, 178, 249, 251, 251], "ζ = 1/6*": [64, 78, 79, 90, 99, 109, 110, 130, 131, 157, 161, 162, 185, 188, 193, 210, 213, 238], "ζ = 1/4*": [80, 85, 87, 106, 114, 116, 121, 124, 139, 145, 168, 169, 184, 184, 193, 202, 206, 219], "ζ = 1/3*": [87, 87, 88, 110, 111, 111, 131, 131, 138, 159, 160, 160, 193, 193, 197, 198, 201, 201], "ζ = 1/2": [72, 73, 97, 100, 108, 116, 122, 131, 140, 159, 165, 165, 173, 182, 182, 192, 223, 231]}, "(0, 0, ζ)": {"ζ = 0": [0, 0, 0, 85, 85, 96, 96, 118, 132, 161, 161, 165, 165, 176, 176, 249, 250, 254], "ζ = 1/8*": [13, 13, 18, 80, 80, 100, 100, 111, 136, 159, 159, 167, 167, 176, 176, 249, 250, 254], "ζ = 1/4*": [25, 25, 36, 71, 71, 100, 106, 106, 142, 156, 156, 169, 169, 176, 176, 248, 251, 254], "ζ = 3/8*": [37, 37, 53, 60, 60, 86, 110, 110, 146, 154, 154, 172, 172, 175, 175, 248, 251, 253], "ζ = 1/2": [46, 46, 52, 52, 66, 74, 112, 112, 147, 153, 153, 173, 173, 173, 173, 248, 251, 253]}}, "density_of_states": {"bin_width_cm-1": 20, "percent_of_modes": [0, 1, 2, 8, 12, 15, 10, 8, 15, 14, 6, 5, 3]}, "mean_frequency_cm-1": 145, "mean_frequency_by_element_cm-1": {"Ca": 173, "Te": 100, "Se": 125}, "debye_temperature_of_the_mean_frequency_K": 277, "widest_gap_cm-1": 0, "zero_point_energy_meV_per_atom": 26.9, "vibrational_free_energy_meV_per_atom": {"50 K": 26, "100 K": 22, "200 K": 1, "298 K": -31, "600 K": -174, "1000 K": -424}, "vibrational_entropy_J_per_K_mol_atoms": {"50 K": 3.8, "100 K": 12.8, "200 K": 26.9, "298 K": 36.2, "600 K": 53.3, "1000 K": 65.9}, "isochoric_heat_capacity_J_per_K_mol_atoms": {"50 K": 8.3, "100 K": 17.4, "200 K": 22.6, "298 K": 23.8, "600 K": 24.7, "1000 K": 24.8}, "isochoric_specific_heat_at_298_K_J_per_g_K": 0.353, "mean_on_site_force_constant_N_per_m": {"Ca": 75, "Te": 87, "Se": 79}, "rms_displacement_along_one_axis_at_298_K_Å": {"Ca": 0.098, "Te": 0.093, "Se": 0.092}, "rms_displacement_along_one_axis_at_0_K_Å": {"Ca": 0.052, "Te": 0.039, "Se": 0.044}, "rms_displacement_by_axis_at_298_K_Å": {"Ca": {"c": 0.099, "perpendicular to c": 0.098}, "Te": {"c": 0.091, "perpendicular to c": 0.093}, "Se": {"c": 0.093, "perpendicular to c": 0.092}}}, "ground_state": {"method": "r²SCAN+rVV10", "program": "dft", "energy_above_hull_meV_per_atom": 18, "magnetic_order": "none"}, "notes_on_the_results": {"notes": ["The zone's boundary is listed only where a wave doubles the cell. The softest mode there has 61% of its kinetic energy on Te, 24% on Ca and 15% on Se, and moves the atoms mostly perpendicular to c. Te moves furthest.", "The spectrum has no gap wider than 6 cm⁻¹."]}, "run_times": {"this_property": ["r²SCAN+rVV10 single point (6 atoms, 256 k-points): 8 s on 4 vCPUs (AMD EPYC).", "r²SCAN+rVV10 single point, 25 runs: from 7 s (6 atoms, 256 k-points) to 18 s (12 atoms, 128 k-points) on 16 vCPUs (AMD EPYC), summing to 5.9 min.", "r²SCAN DFPT permittivity and Born charges with their ground state (6 atoms, 144 k-points, further k-points of its own for the field's response): 19 s on 16 vCPUs (AMD EPYC).", "phonopy, phonon spectrum and thermal properties from given force constants (6 atoms): 2 s on 4 vCPUs (AMD EPYC).", "phonopy, phonon density of states from given force constants (6 atoms): 2 s on 4 vCPUs (AMD EPYC).", "phonopy, phonon dispersion from given force constants (6 atoms): 1 s on 4 vCPUs (AMD EPYC).", "Together these used 1.7 vCPU-hours."]}}